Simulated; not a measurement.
{"formula": "AgMgZn2Se4", "space_group": "I-42m", "property": "lattice thermal conductivity", "of": {"temperature_K": 300}, "method": {"name": "the phonons' Boltzmann equation with three-phonon, four-phonon and isotope scattering but none by electrons, and wave-like tunnelling between branches, on forces from r²SCAN+rVV10", "program": "The DFT code, phono3py 4.13 and FourPhonon 1.3, with our own scripts for the force constants", "known_error": "In our test on six metals, against the lattice's part in published calculations that have the electrons' scattering, three came within 15% and three were about 2 to 4 times too high, and four carbides and nitrides that we checked for their high values were 4 to 9 times too high."}, "notes": ["Mg and Zn are ordered here on sites with like surroundings, over which a real sample may mix them at random. The conductivity is the ordered model's. Scattering by disorder is left out, so the disordered alloy's may be several times lower, above all where it mixes unlike masses.", "The conductivity is a mean over directions, for the perfect lattice as it is at 0 K, whether or not that survives to this temperature.", "The force constants were fitted to the forces in 140 randomly displaced supercells, without the long-range forces of Born charges, which need a gap.", "The strongest bonds set the cubic forces' share, which says little of a loosely held atom.", "The carriers' medians are weighted by the heat that each mode carries, and that of the free path needn't be the product of the other two. These medians follow whichever modes still carry the heat, so more scattering can raise them.", "Branches are counted from the lowest at each wavevector.", "The phonons' mesh has 1,210 wavevectors, and a listed mode's share of the heat is that of all its equivalent wavevectors together. The modes nearest Γ also stand for the longer waves that the mesh misses, so their shares, and those of the lowest frequencies, depend on the mesh. The four-phonon rates are sampled at random, so the lifetime and share of a mode that is scattered mostly that way can be far off.", "Tunnelling between branches is in the conductivity, and is left out of the shares of the heat and of the medians.", "The heat capacity and the diffusivity too are the vibrations' alone.", "The supercells' electrons are smeared by 0.2 eV, which weakens any anomaly that comes from the Fermi surface.", "Wavevectors q are in the reciprocal axes of the conventional cell."], "caution": "Some of these results are doubtful; see the notes after them.", "values": {"conductivity_W_per_m_K": 2.1, "conductivity_by_axis_W_per_m_K": {"a": 2.0, "b": 2.0, "c": 2.2}, "isotopically_pure_conductivity_W_per_m_K": 2.1, "conductivity_in_100_nm_grains_W_per_m_K": 1.5, "frequency_below_which_heat_is_carried_in_100_nm_grains_cm-1": {"50%": 39, "90%": 101}, "percent_of_heat_by_the_lowest_three_branches_in_100_nm_grains": 56, "lattice_thermal_diffusivity_mm2_per_s": 1.3, "isochoric_heat_capacity_MJ_per_m3_K": 1.63, "heat_carriers": {"median_free_path_nm": 22, "median_speed_km_per_s": 1.7, "median_lifetime_ps": 13, "percent_of_heat_capacity_that_carries_half_the_heat": 1.4}, "frequency_below_which_heat_is_carried_cm-1": {"50%": 30, "90%": 93}, "percent_of_heat_by_frequency_cm-1": {"0 to 20": 25, "20 to 40": 38, "40 to 60": 13, "60 to 80": 10, "80 to 100": 7, "100 to 120": 4, "over 120": 4}, "percent_of_heat_by_branch": {"1": 22, "2": 24, "3": 21, "4": 4, "5": 5, "6": 3, "7 to 24": 20}, "modes_that_carry_the_most_heat": [{"branch": 3, "at": "q = (1/11, 0, 0)", "equivalent_wavevectors": 4, "frequency_cm-1": 18, "speed_km_per_s": 3.4, "lifetime_ps": 57, "percent_of_heat": 4.5}, {"branch": 3, "at": "q = (0, 0, 1/5)", "equivalent_wavevectors": 2, "frequency_cm-1": 22, "speed_km_per_s": 4.0, "lifetime_ps": 65, "percent_of_heat": 3.6}, {"branch": 3, "at": "q = (1/11, 0, 1/5)", "equivalent_wavevectors": 8, "frequency_cm-1": 30, "speed_km_per_s": 3.7, "lifetime_ps": 22, "percent_of_heat": 3.6}, {"branch": 2, "at": "q = (1/11, 0, 1/5)", "equivalent_wavevectors": 8, "frequency_cm-1": 13, "speed_km_per_s": 1.8, "lifetime_ps": 72, "percent_of_heat": 2.6}, {"branch": 2, "at": "q = (1/11, 0, 0)", "equivalent_wavevectors": 4, "frequency_cm-1": 10, "speed_km_per_s": 1.9, "lifetime_ps": 100, "percent_of_heat": 2.4}, {"branch": 3, "at": "q = (1/11, 1/11, 0)", "equivalent_wavevectors": 4, "frequency_cm-1": 28, "speed_km_per_s": 3.5, "lifetime_ps": 30, "percent_of_heat": 2.1}, {"branch": 3, "at": "q = (1/11, 1/11, 1/5)", "equivalent_wavevectors": 8, "frequency_cm-1": 37, "speed_km_per_s": 3.5, "lifetime_ps": 13, "percent_of_heat": 1.7}, {"branch": 1, "at": "q = (1/11, 0, 0)", "equivalent_wavevectors": 4, "frequency_cm-1": 8, "speed_km_per_s": 1.5, "lifetime_ps": 110, "percent_of_heat": 1.6}], "heat_capacity_weighted_anharmonic_linewidth_percent_of_frequency": 2.7, "cubic_forces_at_classical_thermal_displacements_percent_of_harmonic": 26, "four_phonon_percent_of_heat_carrying_phonons_scattering": 22, "tunnelling_percent_of_conductivity": 6}, "structure": {"cell": {"a": 5.604, "c": 12.25}, "sites": [["Ag", "2a", 0, 0, 0], ["Mg", "2b", 0, 0, 0.5], ["Zn", "4d", 0, 0.5, 0.25], ["Se", "8i", 0.2472, 0.2472, 0.3657]], "relaxed_in": "r²SCAN+rVV10", "starting_structure": "a calculated one from the Alexandria database"}, "ground_state": {"method": "r²SCAN+rVV10", "program": "dft", "energy_above_hull_meV_per_atom": 116, "magnetic_order": "none"}, "notes_on_the_results": {"notes": ["In r²SCAN+rVV10 the crystal has no gap, or one of under 0.1 eV. Heat that electrons carry, which is most of a good metal's, is left out, and so is their scattering of phonons. In our test, InAs, InSb and black phosphorus, whose calculated gaps are under 0.1 eV, came within 13% of their measured conductivities. Cu, TiC and θ-TaN came within 15% of the lattice's part in published calculations that have that scattering, but W was 4 times as high. Al was about 2 to 3.5 times as high as published even without it. TiN, HfN, TaC and NbC, which were checked for their high values, were 4 to 9 times as high as published lattice parts.", "The conductivity would be 30% higher without four-phonon scattering, and 2% lower in the relaxation-time approximation.", "Our own correction for the longest sound waves, which phono3py's mesh samples poorly, gives 11% of the conductivity.", "The grains' walls are taken to scatter every phonon. The conductivity in grains includes 0.12 W/(m K) of tunnelling, which was calculated again with the walls' scattering added to the modes' widths.", "Tunnelling isn't calculated again for the mean values without four-phonon scattering and with one isotope of each element, but is held at 0.12 W/(m K).", "By the fitted force constants, the lowest optical mode at Γ is 50 cm⁻¹, moving the atoms mostly perpendicular to c, with 45% of its kinetic energy on Ag, 31% on Se and 24% on Zn; and the lowest mode of the waves that double the cell, at the zone-boundary point q = (0, 0, 1), is 33 cm⁻¹, moving the atoms mostly perpendicular to c, with 40% of its kinetic energy on Se, 37% on Ag and 21% on Zn. Under 40 cm⁻¹ the fit can be off by tens of cm⁻¹, and can hide a weak instability. A mode can be low because its atoms are heavy, so these shares needn't show which atom is held most loosely.", "A separate calculation of its harmonic spectrum, by frozen waves, found no imaginary mode at its own wavevectors."]}, "run_times": {"this_property": ["Drawing of randomly displaced supercells: 1 s on 4 vCPUs (AMD EPYC).", "r²SCAN+rVV10 single point, 144 runs: from 9 s (24 atoms, 36 k-points) to 1.9 min (40 atoms, 30 k-points) on 16 vCPUs, summing to 68 min.", "phono3py and FourPhonon, phonon Boltzmann transport with three-phonon scattering and randomly sampled four-phonon processes, after a fit of force constants to given forces (8 atoms, 1,210 three-phonon q-points): 2.8 min on 16 vCPUs (AMD EPYC).", "Together these used 19 vCPU-hours."]}}